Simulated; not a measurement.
{"formula": "CdSe", "space_group": "P6_3mc", "property": "relaxed structure and ground state", "method": {"name": "rVV10", "program": "VASP 6.6.1", "in_general": "The crystal is relaxed with density functional theory in VASP, a plane-wave PAW code, using rVV10, a nonlocal van der Waals functional, with spin. DFT starts from a learned potential's guess (PET-MAD or PET-OMat) where that lies near the starting structure, and from the starting structure too where the guess goes far. A few collinear magnetic orders are tried wherever a moment survives, and the relaxation keeps the starting symmetry unless such an order lowers it. All this is at 0 K, for perfectly ordered crystals, without zero-point energy, spin–orbit coupling or a Hubbard U. VASP gives the energies, forces and stresses, and our own optimiser moves the atoms and the cell, with the stress corrected for the finite cutoff."}, "structure": {"cell": {"a": 4.393, "c": 7.186}, "sites": [["Cd", "2b", "1/3", "2/3", 0], ["Se", "2b", "1/3", "2/3", 0.375]], "relaxed_in": "rVV10", "starting_structure": "a measured one from the Crystallography Open Database", "before_relaxation": {"space_group": "P6_3mc", "cell": {"a": 4.299, "c": 7.01}, "sites": [["Cd", "2b", "1/3", "2/3", 0], ["Se", "2b", "1/3", "2/3", 0.3768]]}}, "values": {"volume_Å3_per_atom": 30.02, "density_g_per_cm3": 5.29, "formation_energy_eV_per_atom": -0.569, "band_gap_eV": 0.24, "least_direct_gap_eV": 0.24, "magnetic_order": "none"}, "measured": ["Measured at an unlisted temperature: a = 4.299 Å and c = 7.010 Å (Freeman et al., Acta Crystallographica A, 1977; COD 9016056). The relaxed volume is 7.0% larger. In the measured cell, the relaxed fractional coordinates put every atom within 0.01 Å of its measured place."], "notes_on_the_results": {"notes": ["Relaxed CdSe: space group P6_3mc, 4 atoms in the primitive cell, 30.02 Å³ per atom, 5.29 g/cm³", "Neighbours: Cd has 4 Se at 2.69 Å [CdSe₄ tetrahedron]. Se has 4 Cd at 2.69 Å.", "Formation energy: −0.569 eV per atom, from hcp Cd (space group P6_3/mmc) and trigonal Se (space group P3_121).", "Magnetism: no moments survive from a start with parallel spins.", "Band gap (rVV10): 0.24 eV, direct, at Γ."]}, "run_times": {"this_calculation": ["VASP, rVV10 single point, 3 runs (4 atoms): from 16 s (48 k-points, spin-polarised, light settings) to 44 s (288 k-points) on 16 vCPUs, summing to 85 s.", "The learned potential PET-OMat, finite-difference Hessian to precondition DFT's relaxation (4 atoms): 15 s on 4 vCPUs (AMD EPYC).", "VASP, rVV10 relaxation (4 atoms, 108 k-points, 3 steps): 43 s on 16 vCPUs (Intel Xeon).", "VASP, rVV10 single point with band energies (4 atoms, 245 k-points, bands at 98 k-points): 40 s on 16 vCPUs (AMD EPYC).", "Together these used 46 vCPU-minutes."]}}